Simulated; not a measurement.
{"formula": "SrAg0.233Cu0.767SF", "space_group": "P4/nmm", "property": "random alloy", "of": {"alloy": "SrAg1-xCuxSF", "x": 0.767}, "method": {"name": "r²SCAN on a special quasirandom cell of 120 atoms, at 0 K and without the entropy of mixing; the gap is HSE06's without spin–orbit coupling, self-consistent on one k-point, plus what a dense mesh adds in the end members, and with degenerate band edges averaged", "program": "The DFT code, and icet 4.0 for the arrangement", "known_error": "In our tests on 80 compounds of Cu or Ag, HSE06 missed the measured gap by 0.35 eV on average, and was usually too narrow; in 15 alloys, mostly of tetrahedral semiconductors, its bowing was 0.2 eV off on average."}, "notes": ["The gap with spin–orbit coupling is HSE06's, less the 0.02 eV that the coupling takes from the end members' gaps in r²SCAN, in proportion.", "The distances are means over each shared site's 8 nearest atoms."], "caution": "Some of these results are doubtful; see the notes after them.", "values": {"band_gap_eV": 2.67, "band_gap_with_spin_orbit_eV": 2.65, "gap_type": "direct", "valence_top_at": "Γ", "conduction_bottom_at": "Γ", "bowing_at_this_x_eV": 0.42, "end_members_gaps_in_this_structure_eV": {"SrAgSF": 2.32, "SrCuSF": 2.87}, "mixing_energy_meV_per_atom": 11.1, "interaction_parameter_eV_per_shared_site": 0.248, "formation_energy_eV_per_atom": -2.286, "density_g_per_cm3": 5.06, "volume_Å3_per_atom": 17.43, "volume_above_vegards_law_percent": 1.1, "mean_nearest_neighbour_distances_Å": {"Ag–Ag": 2.95, "Ag–Cu": 2.94, "Ag–S": 2.62, "Cu–Cu": 2.75, "Cu–S": 2.47}}, "structure": {"origin_choice": 2, "cell": {"a": 3.973, "c": 8.834}, "sites": [[{"Ag": 0.233, "Cu": 0.767}, "2a", 0.75, 0.25, 0], ["Sr", "2c", 0.25, 0.25, 0.3357], ["S", "2c", 0.25, 0.25, 0.8296], ["F", "2b", 0.75, 0.25, 0.5]], "relaxed_in": "r²SCAN", "starting_structure": "one between the relaxed SrAgSF and SrCuSF, both begun in the structure of SrAgSF, which is a calculated one from the Materials Project"}, "ground_state": {"method": "r²SCAN", "program": "dft", "energy_above_hull_meV_per_atom": 11}, "notes_on_the_results": {"notes": ["By a learned potential, SrAgSF would distort in this structure and gain 4 meV per atom. Its energy and volume leave that out, while the alloy's cell was free to distort, so the mixing energy may be too low, and the departure from Vegard's law may be the distortion's.", "The structure is the supercell's average, in SrAgSF's symmetry, and the atoms lie up to 0.54 Å from its sites. A learned potential took the relaxation's first steps, and DFT finished it.", "The formation energy is relative to fcc Ag, fcc Cu, fcc Sr (ferromagnetic in r²SCAN, unlike the real metal; the moments lower that metal by about 8 meV per Sr atom), orthorhombic S₈ and F₂ molecules."]}, "run_times": {"this_property": ["r²SCAN single point, 2 runs (8 atoms): 8 s (64 k-points, spin-polarised) and 8 s (256 k-points) on 4 vCPUs (AMD EPYC).", "r²SCAN relaxation (8 atoms, 64 k-points, 5 steps): 11 s on 4 vCPUs (AMD EPYC).", "r²SCAN single point with band energies, 2 runs (8 atoms, 64 k-points): 7 s (bands at 3 k-points) and 12 s (bands at 63 k-points) on 4 vCPUs (AMD EPYC).", "The learned potential PET-MAD, first guess at the structure, which DFT may not use (8 atoms): 12 s on 4 vCPUs (AMD EPYC).", "r²SCAN single point, 5 runs (8 atoms): from 8 s (64 k-points, spin-polarised) to 13 s (120 k-points) on 4 vCPUs (AMD EPYC), summing to 52 s.", "r²SCAN relaxation, 2 runs (8 atoms): 10 s (75 k-points, 6 steps) and 11 s (64 k-points, 5 steps) on 4 vCPUs (AMD EPYC).", "r²SCAN relaxation (120 atoms, 2×2×2 k-mesh, 5 steps): 2.4 min on 16 vCPUs (AMD EPYC).", "r²SCAN single point with band energies, 4 runs (8 atoms): from 4 s (64 k-points, bands at 3 k-points) to 11 s (64 k-points, bands at 63 k-points) on 4 vCPUs, summing to 28 s.", "r²SCAN single point with band energies (120 atoms, 1 k-point, bands at 1 k-point): 27 s on 16 vCPUs (AMD EPYC).", "The learned potential PET-MAD, relaxations of the shaken end members, with the choice of their supercell (120 atoms): 4.1 min on 4 vCPUs (AMD EPYC).", "HSE06 single point with band energies, 4 runs (8 atoms, bands at 1 k-point): from 8 s (64 k-points) to 13 s (15 k-points) on 16 vCPUs, summing to 45 s.", "icet and the learned potential PET-MAD, search for a special quasirandom structure, and its relaxation to start DFT from (120 atoms): 3.3 min on 4 vCPUs (AMD EPYC).", "r²SCAN+SOC single point with band energies, 2 runs (8 atoms, 15 k-points, bands at 1 k-point): 12 to 14 s each on 4 vCPUs (AMD EPYC).", "HSE06 single point with unfolded bands (120 atoms, 1 k-point, bands at 1 k-point): 17 min on 32 vCPUs (AMD EPYC).", "Together these used 11 vCPU-hours.", "Its runs, timed or not, include those on its pure end members."]}}